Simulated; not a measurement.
{"formula": "FeGa2(PO4)3", "space_group": "C2", "property": "spontaneous polarisation and its reversal", "method": {"name": "r²SCAN+U (U = 2.5 eV on Fe), by the Berry phase along a path from a relaxed non-polar structure, at 0 K", "program": "The DFT code, with our own scripts for that structure, the path, the branch and the barrier", "known_error": "In our tests on 22 ferroelectric phases, the polarisation at 0 K was typically 28% from the one measured at finite temperature and usually too high, by half or more in all five with barriers under 5 meV per atom. At worst it was 6.6 times the measured one in SrBi₂Ta₂O₉ and 3.5 times in Sn₂P₂S₆, or 1.9 and 2.3 times other published values, which we took up only after seeing those misses. No measurement tests the barrier or the field."}, "notes": ["The polarisation is the change from the reference, a non-polar structure halfway to the reversed crystal, on the one branch that the Berry phase follows over 8 points of a path from there to the crystal, which are interpolated and not relaxed. It is the charge that this route carries, and one that moves other atoms, or turns whole molecules, can give another size or the opposite sign.", "The reference was relaxed with its symmetry held, and is given with its own axes, origin and order of sites.", "The reference is the top of the path. Another route could be easier.", "The search went on to far references, which take a large shear, or a shift of over 1.2 Å for some atom or 0.56 Å as a root mean square.", "Of six far references that were found, DFT was given only the one that a learned potential, PET-OMat, chose after relaxing each itself. No value here is the potential's.", "References were sought only in the cell of the crystal's magnetic order. An antipolar order that needs a larger cell wasn't tried, and could lie far lower, even below the crystal.", "The remaining notes are on the crystal's structure and ground state.", "In our tests on oxides, the gap in r²SCAN with a U missed measured ones by 0.5 eV on average, and was about as often too wide as too narrow.", "r²SCAN+U can choose the wrong magnetic order, or give one to a crystal that really has none."], "caution": "Some of these results are doubtful; see the notes after them.", "values": {"spontaneous_polarisation_μC_per_cm2": 0.7, "switching_barrier_upper_bound_meV_per_atom": 40.1, "polar_well_depth_upper_bound_meV_per_atom": 40.1, "ideal_switching_field_upper_bound_MV_per_cm": null, "its_components_along_the_axes_μC_per_cm2": {"b": -0.7}, "quanta_between_branches_μC_per_cm2": {"b": 33.2}, "shifts_along_the_polarisation_Å": {"Fe": 0.25, "Ga": -0.1, "P1": 0.22, "P2": -0.11, "O1": 0.2, "O2": 0.14, "O3": 0.26, "O4": 0.33, "O5": -0.47, "O6": -0.46}, "reference_band_gap_eV": 3.23, "reference_energy_above_the_crystal_meV_per_atom": 40.1, "reference_structure": {"space_group": "C222", "cell": {"a": 5.203, "b": 9.168, "c": 11.599}, "sites": [["Fe", "2a", 0, 0, 0], ["Ga", "4k", 0.25, 0.25, 0.3372], ["P", "2d", 0, 0, 0.5], ["P", "4k", 0.25, 0.25, 0.8269], ["O", "8l", 0.0225, 0.2958, 0.752], ["O", "8l", 0.1777, 0.093, 0.4254], ["O", "8l", 0.1886, 0.1184, 0.9026]]}}, "structure": {"cell": {"a": 8.647, "b": 4.902, "c": 11.158, "beta": 90.45}, "sites": [["Fe", "2a", 0, -0.0052, 0], ["Ga", "4c", 0.2304, 0.3174, 0.6643], ["P", "2b", 0, 0.0014, 0.5], ["P", "4c", 0.2273, 0.3177, 0.1705], ["O", "4c", 0.0491, 0.1829, 0.6058], ["O", "4c", 0.0701, 0.2051, 0.13], ["O", "4c", 0.1328, 0.816, 0.4596], ["O", "4c", 0.1599, 0.7906, 0.9345], ["O", "4c", 0.2081, 0.6635, 0.7203], ["O", "4c", 0.2055, 0.6178, 0.2061]], "relaxed_in": "r²SCAN+U (U = 2.5 eV on Fe)", "starting_structure": "a calculated one from the Materials Project"}, "ground_state": {"method": "r²SCAN+U", "program": "dft", "energy_above_hull_meV_per_atom": 6, "magnetic_order": "antiferromagnetic"}, "notes_on_the_results": {"notes": ["Those differ slightly, which adds to the error of any difference between the runs, and can by itself fail a check.", "The shifts of the crystal's sites run from the reference to the crystal, and are measured from the mean of the O atoms. The largest shift in any direction is 0.66 Å, of O.", "No switching field is given, since the polarisation is under 1 μC/cm².", "The path has a gap at every point that was calculated.", "Another reference, in space group C222, lies 220 meV per atom above the crystal. Its unrelaxed path's barrier is 220 meV per atom. By that route the polarisation would be 65.7 μC/cm² along +b, since other atoms end in other places, and so more or less charge is carried across the crystal.", "Another reference, in space group C2/m, lies 721 meV per atom above the crystal. Its unrelaxed path's barrier is 721 meV per atom. By that route the polarisation would be 65.7 μC/cm² along +b, since other atoms end in other places, and so more or less charge is carried across the crystal.", "A far one, in space group P-1, lies 287 meV per atom above the crystal. It gives no polarisation, since a point on the way to it came out with no gap, or one under 0.15 eV, which in a magnet may be a failing of the calculation."]}, "run_times": {"this_property": ["r²SCAN+U relaxation, 10 runs (36 atoms, spin-polarised): from 12 s (24 k-points, 2 steps) to 79 s (25 k-points, 17 steps) on 16 vCPUs (AMD EPYC), summing to 5.5 min.", "r²SCAN+U single point, 4 runs (36 atoms, spin-polarised): from 23 s (64 k-points) to 25 s (96 k-points) on 16 vCPUs (AMD EPYC), summing to 96 s.", "r²SCAN+U single point with band energies, 8 runs (36 atoms, spin-polarised): from 29 s (96 k-points, bands at 11 k-points) to 89 s (64 k-points, bands at 58 k-points) on 16 vCPUs (AMD EPYC), summing to 7.7 min.", "r²SCAN+U single point with Berry-phase polarisation, 45 runs (36 atoms, spin-polarised): from 32 s (108 k-points) to 93 s (243 k-points) on 16 vCPUs (AMD EPYC), summing to 41 min.", "The learned potential PET-OMat, screening of polarisation-switching paths (36 atoms, 6 paths): 2.2 min on 4 vCPUs (AMD EPYC).", "r²SCAN+U single point with Berry-phase polarisation (36 atoms, 108 k-points, spin-polarised): 6.2 min on 16 vCPUs (AMD EPYC).", "Together these used 17 vCPU-hours."]}}